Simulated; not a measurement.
{"formula": "CaYIrGa", "space_group": "Amm2", "property": "optical response and colour of a metal", "method": {"name": "r²SCAN", "program": "dft", "known_error": "In our tests on 21 metals, its reflectance near 633 nm missed the measured one by 4 percentage points in the median, but by 19 to 28 in copper, TiN and AuAl₂, and in an earlier test by 38 in VN."}, "notes": ["The spectrum is that of independent particles, without local fields or spin–orbit coupling. The free electrons' damping isn't calculated, but taken as 0.1 eV. The transitions between bands are smeared by 0.1 eV, and their lifetimes, which would smooth peaks and dips, are left out.", "A reflectance is a flat surface's at normal incidence, and the colour is that of its mirror reflection in daylight. They and ε are means over polarisations. The film is free-standing and has that mean ε, and the sunlight is AM1.5G. The sphere is far smaller than the wavelength, and a value for a range is a mean over photon energy. The dip is the lowest clear local minimum from 390 to 750 nm, and its place is only rough.", "The lowest plasmon is taken as the first energy at which ε₁ rises through zero with an ε₂ under 2, or under 5 if that zero is sharp. The strongest peak of energy loss can lie far higher. Over 8 eV ε₁ often grazes zero, so the plasmon can be many eV wide, and another zero could have counted. Its energy hasn't been tested against measurement."], "structure": {"cell": {"a": 4.034, "b": 4.105, "c": 11.208}, "sites": [["Ca", "2a", 0, 0, 0], ["Y", "2b", 0.5, 0, 0.2886], ["Ir", "2a", 0, 0, 0.7232], ["Ga", "2b", 0.5, 0, 0.5883]], "relaxed_in": "r²SCAN", "starting_structure": "a calculated one from the Alexandria database"}, "values": {"unscreened_plasma_energy_of_free_electrons_eV": 3.54, "least_unscreened_plasma_energy_over_polarisations_eV": 3.37, "polarisation_of_plasmon_and_onset": "along a", "lowest_plasmon_eV": 8.19, "interband_onset_eV": null, "reflectance_percent": {"450 nm": 48, "550 nm": 55, "633 nm": 57, "650 nm": 57}, "permittivity_at_633_nm": {"ε1": -4.9, "ε2": 18}, "dip_in_reflectance": {"wavelength_nm": 440, "reflectance_percent": 47}, "interband_ε2": {"0.5 eV": 47, "0.75 eV": 45, "1 eV": 42, "1.25 eV": 30, "1.5 eV": 25, "2 eV": 18, "3 eV": 9.8, "5 eV": 4.9}, "plasmonic_quality_−ε1/ε2_at_633_nm": 0.27, "colour_CIELAB": {"L*": 79, "a*": -1, "b*": 6, "C*": 6}, "sunlight_absorbed_by_an_opaque_piece_percent": 41, "daylight_through_a_10_nm_film_percent": 27, "width_of_hyperbolic_range_eV": 0.0, "absorption_of_a_small_sphere_in_water_um2_per_um3": {"400 to 700 nm": 19, "700 to 1350 nm": 5.7}, "mean_interband_ε2_from_800_to_2500_nm": 38}, "ground_state": {"method": "r²SCAN", "program": "dft", "energy_above_hull_meV_per_atom": 70, "magnetic_order": "none"}, "notes_on_the_results": {"notes": ["The free electrons' plasma energy is 3.54 eV (3.8 along a, 3.4 along b and 3.4 along c). The plasmon is given for light polarised along a, where the crystal conducts best. That polarisation's ε₁ first rises through zero at 0.57 eV, but with an ε₂ of 54 that is too damped to count as a plasmon. The lowest zero that is sharp, or has little loss, is the plasmon at 8.19 eV.", "Up to 8 eV, the mean ε₂ of the transitions between bands has a local peak of 47 at 0.5 eV. For light polarised along a, the ε₂ of the transitions between bands is already over 1 at 0.3 eV, the lowest energy that is looked at, so no onset is given. A clear window, in which it stays under 1 just above the plasmon, is looked for only where the plasmon lies under 5 eV.", "At 633 nm, by axis, ε is −13 + 28i along a, 2.5 + 18i along b and −3.9 + 8.6i along c. Depending on the polarisation, it reflects 69% along a, 50% along b and 52% along c, a contrast of 19 points.", "The absorption of a small sphere of it in water has no strong, clear peak between 0.5 and 5 eV, but rises to 102 μm² per μm³ by 5 eV. The sphere's plasmon needs ε₁ near −3.5 and a small ε₂.", "From 2.46 eV to 3.59 eV, ε₁ is negative for one polarisation and positive for another, and that is the widest of several such stretches. But to count as hyperbolic it has to be larger in size than ε₂ in both, and no such range is 0.05 eV wide. Within that stretch it comes nearest at 2.88 eV, where ε is −11 + 11i along a, −1.1 + 11i along b and 4.8 + 6.2i along c."]}, "run_times": {"this_property": ["r²SCAN single point with independent-particle optics (4 atoms, 672 k-points, 336-point k-mesh for the optics, 69 bands, k·p interpolation between the k-points): 71 s on 4 vCPUs (AMD EPYC)."]}}